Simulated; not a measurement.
{"formula": "Ca2MgWO6", "space_group": "P2_1/c", "property": "refractive index and optical absorption", "method": {"name": "r²SCAN by independent particles, moved to HSE06's gap, without excitons, local fields, phonons or spin–orbit coupling", "program": "dft", "known_error": "In our tests on 54 crystals with direct gaps over 1.2 eV, it missed the refractive index measured below the gap by 3% on average, while Abbe numbers were about a quarter too high, and absorption near the edge was often only half the measured."}, "notes": ["If p, d or f levels of W form a band edge, spin–orbit coupling mixes them, which can brighten a weak or forbidden transition, though not one that parity forbids, and can shrink the spread between polarisations.", "The onsets share the error of HSE06's gap. In our tests on 35 oxides of early transition metals to which it gave over 4 eV, HSE06's gap was always wider than the measured one, mostly an edge of absorption, by 1.0 eV on average.", "The remaining notes are on the crystal's structure and ground state.", "In a wide-gap oxide of Ti, V, Nb, Ta, Mo or W, the gap in r²SCAN is typically 0 to 15% below the measured edge of absorption, by our tests."], "caution": "Some of these results are doubtful; see the notes after them.", "structure": {"cell": {"a": 5.402, "b": 5.555, "c": 9.397, "beta": 124.95}, "sites": [["Ca", "4e", 0.2364, 0.0508, 0.7479], ["Mg", "2a", 0, 0, 0], ["W", "2d", 0.5, 0, 0.5], ["O", "4e", 0.1701, 0.1953, 0.4564], ["O", "4e", 0.2591, 0.7162, 0.451], ["O", "4e", 0.3481, 0.0276, 0.2595]], "relaxed_in": "r²SCAN", "starting_structure": "a measured one from the Crystallography Open Database"}, "values": {"refractive_index_at_long_wavelengths": 2.05, "electronic_permittivity": 4.18, "refractive_index_at_589_nm": 2.1, "refractive_index_at_589_nm_by_polarisation": {"along c": 2.09, "along b": 2.11, "perpendicular to the bc plane": 2.11}, "birefringence_at_long_wavelengths": 0.019, "birefringence_at_589_nm": 0.021, "abbe_number": 26, "onset_of_direct_absorption_at_1_per_μm_eV": 5.0, "onset_above_band_gap_eV": 0.13, "onset_of_direct_absorption_at_10_per_μm_eV": 5.16, "direct_absorption_at_589_nm_per_μm": 0, "efficiency_of_an_ideal_solar_cell_0.5_μm_thick_by_direct_absorption_percent": 0.0}, "ground_state": {"method": "r²SCAN", "program": "dft", "energy_above_hull_meV_per_atom": 0, "magnetic_order": "none"}, "notes_on_the_results": {"notes": ["Every transition is moved up by 1.04 eV, which makes the least direct gap 4.96 eV, as in HSE06. The band gap in HSE06 is 4.87 eV, and without phonons nothing is absorbed between the two.", "The transition across r²SCAN's least direct gap, at Γ, is weak: its Kane energy 2|p|²/m is 0.57 eV, as a mean over polarisations. That is summed over the 2 transitions within about 0.03 eV of the lowest. The first transition at that point whose mean Kane energy is 1 eV or more lies 0.27 eV higher.", "Some polarisation reaches 1 per μm at 4.97 eV, and at 5.06 eV all of them do, a spread of 0.09 eV.", "Up to 12 eV, the mean ε₂, smoothed, has peaks of 8.9 at 5.6 eV and 5.8 at 11.5 eV.", "Spin–orbit coupling, which is left out, narrows the least direct gap by 0.10 eV, and may move the onsets by as much."]}, "run_times": {"this_property": ["HSE06 single point with band energies (20 atoms, 24 k-points, bands at 4 k-points): 54 s on 16 vCPUs (AMD EPYC).", "r²SCAN single point with independent-particle optics, 2 runs (20 atoms, 72 k-points): 24 s (1 k-point for the optics, 63 empty bands) and 3.4 min (84 empty bands) on 4 vCPUs (AMD EPYC).", "Together these used 29 vCPU-minutes."]}}